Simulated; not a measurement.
{"formula": "SrGaSbO5", "space_group": "C2/c", "property": "band gap", "method": {"name": "HSE06, without phonons or spin–orbit coupling, but for the values that name the coupling", "program": "dft"}, "notes": ["HSE06's band edges were sought on its k-mesh, at points where the ground state's bands lie at or near their edges, and where its own levels pointed to a narrower gap. So a place that symmetry doesn't fix is usually taken from those bands, and is only rough.", "The change that spin–orbit coupling makes to the gap is from HSE06 made self-consistent with it.", "Coordinates of k are in the reciprocal axes of the conventional cell."], "values": {"band_gap_eV": 4.13, "gap_type": "indirect, but nearly direct", "valence_top_at": "near k = (0.28, 0, −0.14)", "conduction_bottom_at": "Γ", "least_direct_gap_eV": 4.14, "least_direct_gap_at": "Γ", "band_gap_with_spin_orbit_eV": 4.13, "least_direct_gap_with_spin_orbit_eV": 4.15}, "structure": {"cell": {"a": 6.868, "b": 9.275, "c": 7.376, "beta": 113.97}, "sites": [["Sr", "4e", 0, 0.3346, 0.25], ["Ga", "4e", 0, 0.6893, 0.25], ["Sb", "4a", 0, 0, 0], ["O", "4e", 0, 0.0699, 0.25], ["O", "8f", 0.0993, 0.1987, 0.5994], ["O", "8f", 0.1979, 0.4389, 0.9188]], "relaxed_in": "r²SCAN", "starting_structure": "a calculated one from the Alexandria database"}, "ground_state": {"method": "r²SCAN", "program": "dft", "energy_above_hull_meV_per_atom": 0, "band_gap_eV": 3.05, "band_gap_with_spin_orbit_eV": 3.06, "magnetic_order": "none"}, "notes_on_the_results": {"notes": ["At their nearest, the two edges' k-points lie 0.26 Å⁻¹ apart."], "on_the_method": {"known_error": "In our tests on crystals other than halides to which it gave 4 to 6 eV, HSE06 missed 14 measured band gaps by 0.4 eV on average, nearly always too narrow, and 28 edges of absorption by as much, either way."}}, "run_times": {"this_property": ["HSE06 single point with band energies, 2 runs (16 atoms): 19 s (3×3×3 k-mesh, bands at 1 k-point) and 21 s (24 k-points, bands at 3 k-points) on 16 vCPUs (AMD EPYC).", "HSE06+SOC single point with band energies (16 atoms, 3×3×3 k-mesh, bands at 1 k-point): 1.9 min on 16 vCPUs (AMD EPYC).", "Together these used 41 vCPU-minutes."]}}